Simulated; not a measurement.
{"formula": "ZrNiPdAl", "space_group": "P-3m1", "property": "relaxed structure and formation energy", "method": {"name": "r²SCAN", "program": "dft", "known_error": "On alloys and other crystals with few anions or none in our tests, it missed measured formation enthalpies by 0.05 eV per atom and volumes by 1.5% on average. Its competing phases and elements may have used any of our builds. Put on one zero, their energies agreed within 0.13 meV per atom in nine of ten, but about one magnetic run in fifty ended in another state."}, "notes": ["A learned potential took the relaxation's first steps, and DFT finished it. No distortion of lower symmetry was looked for, except any that an order of spins or orbitals brings, so the crystal may be unstable against one.", "The hull is built from a list of measured and predicted phases of these elements, in the same method. Most of those were relaxed by a learned potential and then loosely by DFT, which in a few left the potential's cell as it was.", "In our tests the cohesive energies of 22 transition metals missed by 0.4 eV per atom on average, and a compound carries its elements' errors in proportion.", "The states at the Fermi level are averaged over about 0.1 eV.", "A label such as Al1 counts that element's sites, in the structure's order.", "Our list of phases has no other structure of this formula, so none was compared."], "values": {"formation_energy_eV_per_atom": -0.739, "energy_above_hull_meV_per_atom": 9, "cohesive_energy_eV_per_atom": 5.25, "band_gap_eV": 0.0, "states_at_fermi_level_per_eV_per_atom": 0.63, "unenhanced_sommerfeld_coefficient_mJ_per_K2_per_mol_of_atoms": 1.47, "density_g_per_cm3": 7.44, "volume_Å3_per_atom": 15.8, "magnetic_order": "none", "dimensions_of_bonding": 3, "is_polar": false, "nearest_neighbours_Å": {"Ni–Al": 2.5, "Pd–Al": 2.53, "Zr–Ni": 2.6}, "neighbours": {"Zr": "4 Ni (1 at 2.60 and 3 at 2.73 Å), 4 Pd (3 at 2.82 and 1 at 3.02 Å) and 6 Al (3 at 3.10 and 3 at 3.30 Å)", "Ni": "3 Al at 2.50 Å, 4 Zr (1 at 2.60 and 3 at 2.73 Å), 3 Ni at 2.75 Å and 1 Pd at 2.76 Å", "Pd": "3 Al at 2.53 Å, 1 Ni at 2.76 Å, 4 Zr (3 at 2.82 and 1 at 3.02 Å) and 3 Pd at 2.86 Å", "Al1": "6 Ni at 2.50 Å and 6 Zr at 3.10 Å", "Al2": "6 Pd at 2.53 Å and 6 Zr at 3.30 Å"}, "lowest_mixture_of_other_formulas": [{"formula": "Zr6Pd16Al7", "space_group": "Fm-3m", "share_of_atoms": 0.382, "formation_energy_eV_per_atom": -0.877, "structure_is_by_analogy": true}, {"formula": "Ni2ZrAl", "space_group": "P6_3/mmc", "share_of_atoms": 0.368, "formation_energy_eV_per_atom": -0.639, "structure_is_from": "OQMD"}, {"formula": "ZrNiAl", "space_group": "P-62m", "share_of_atoms": 0.197, "formation_energy_eV_per_atom": -0.677, "structure_is_from": "the Materials Project"}, {"formula": "ZrPd3", "space_group": "P6_3/mmc", "share_of_atoms": 0.053, "formation_energy_eV_per_atom": -0.847, "structure_is_from": "the Materials Project"}], "energy_above_that_mixture_meV_per_atom": 9}, "structure": {"cell": {"a": 4.173, "c": 8.381}, "sites": [["Zr", "2d", "1/3", "2/3", 0.2318], ["Ni", "2d", "1/3", "2/3", 0.9214], ["Pd", "2d", "1/3", "2/3", 0.5924], ["Al", "1a", 0, 0, 0], ["Al", "1b", 0, 0, 0.5]], "relaxed_in": "r²SCAN", "before_relaxation": {"source": "a calculated one from the Open Quantum Materials Database", "space_group": "P-3m1", "cell": {"a": 4.211, "c": 8.358}, "sites": [["Zr", "2d", "1/3", "2/3", 0.2323], ["Ni", "2d", "1/3", "2/3", 0.9209], ["Pd", "2d", "1/3", "2/3", 0.5919], ["Al", "1a", 0, 0, 0], ["Al", "1b", 0, 0, 0.5]]}}, "notes_on_the_results": {"notes": ["The formation energy is relative to ω-Zr (lower in r²SCAN than its usual form), ferromagnetic fcc Ni, fcc Pd (ferromagnetic in r²SCAN, unlike the real metal; the moments lower that metal by about 10 meV per Pd atom) and fcc Al.", "No lower state came from starting with parallel or opposed spins."]}, "run_times": {"relaxation_and_ground_state": ["The learned potential PET-OMat, first guess at the structure, which DFT may not use (8 atoms): 9 s on 4 vCPUs (Intel Xeon).", "r²SCAN single point, 9 runs (8 atoms): from 6 s (375 k-points, light settings) to 19 s (375 k-points, spin-polarised, light settings) on 4 vCPUs (AMD EPYC), summing to 1.8 min.", "r²SCAN single point, 4 runs (16 atoms, spin-polarised, light settings): from 9 s (225 k-points) to 36 s (250 k-points) on 16 vCPUs (AMD EPYC), summing to 78 s.", "r²SCAN relaxation, 2 runs (8 atoms): 9 s (375 k-points, 5 steps) and 12 s (882 k-points, 4 steps) on 16 vCPUs (AMD EPYC).", "r²SCAN single point with band energies (8 atoms, 450 k-points, bands at 212 k-points): 9 s on 16 vCPUs (AMD EPYC).", "Together these used 37 vCPU-minutes."]}}